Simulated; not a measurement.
{"property": "core-level binding energies and their shifts (XPS)", "surface": "α-cristobalite SiO₂(101) with 4.9 single silanols per nm²", "species": "What this step leaves on the surface.", "step": "Hydrogen transfer between ligands, on α-cristobalite SiO₂(101) with 4.9 single silanols per nm²: first SiH(NMe₂)₃ binds at O–H and loses NMe₂ as HNMe₂; and in this step one grafted NMe₂ takes a hydrogen from another and leaves as HNMe₂", "equation": "O–SiH(NMe₂)₂* → O–SiH(NMeCH₂)* + HNMe₂", "notation": "A star marks what is bound to the surface. The atoms before a grafted atom count the surface's hydrogens that its ligands have taken, and it may be bonded to more. NMe₂ is dimethylamido.", "molecules": ["SiH(NMe₂)₃, tris(dimethylamino)silane (3DMAS)", "HNMe₂, dimethylamine"], "structure_from": "r²SCAN+rVV10 in our DFT code relaxed it, after a search with a learned potential. In that functional the step's energy is +2.62 eV, where a negative one is downhill. That doesn't show that the step occurs, and the product may have lower forms.", "series": ["Core levels after a step on several surfaces: first SiH(NMe₂)₃ binds at X–H and loses NMe₂ as HNMe₂; and in this step one grafted NMe₂ takes a hydrogen from another and leaves as HNMe₂, changing the surface"], "slab": "The slab was cut from the bulk crystal, with two sheets of tetrahedra. Its lowest layers are held at the bulk's places, and their cut bonds are capped with H. Its top was annealed with the learned potential PET-MAD-S 1.6, and r²SCAN+rVV10 then chose among several forms. Here its cell has 64 O, 33 Si, 21 H, 2 C and N in all, on 1.63 nm², which makes 0.61 of the added species per nm².", "definition": "A binding energy is the energy that takes one electron out of that atom's core shell, with the other electrons relaxed and the nuclei held, as in the main line of an X-ray photoelectron spectrum (XPS). It counts from the clean face's vacuum level, with the substrate's own lines held where they are on the clean face, as spectra are aligned in practice. A measured spectrum counts from the sample's Fermi level, and so lies several eV lower, so it's the distances between the lines here, the substrate's included, that compare with one. A shift is this line less the other, so that a positive one is a higher binding energy. Its initial-state part is the change in the depth of the shell's Kohn–Sham level without a hole, and its final-state part is the rest, which is negative where the hole is better screened. Satellites, multiplets and vibrations are left out.", "method": "Plane-wave PAW DFT in VASP 6.6.1, in r²SCAN, HSE06 and PBEsol, all on that one structure, with a cutoff of 450 eV, real-space projectors, Gaussian smearing of 0.05 eV, the Γ point, and the Coulomb kernel cut off across the vacuum. The PAW files are O, Si_GW, H, C and N_GW. Each energy is the difference of two self-consistent total energies, with and without the hole (ΔSCF). The hole is spherical and has no spin, and the rest of the core is frozen. The runs have no spin. The electron leaves the slab. Our own classical correction turns the thin slab, with a hole in every cell, into a thick solid with one hole. It treats the hole as a charge in a layered dielectric (after Komsa and Pasquarello, Phys. Rev. Lett. 110, 095505, 2013), whose permittivity is the slab's own answer to a field in r²SCAN. With a hole the bands' fillings are held, with few or no empty bands, so VASP's warnings of too few bands and of their order are expected. The energy is minimised until a step gains under 3 meV, or for at most 16 steps (twice, if those still gain over 30), in PBEsol from the ground state's orbitals, and then in each other functional from the last one's. That aims at the state which grows out of the ground state, though where the hole pulls an empty level down, electrons can drift into it. Charges are Bader's, from critic2, and count the hole's own. They're only a rough guide to a shift, since a hole makes its atom's basin swell, and the border between two atoms of one element moves easily. So a species' gain of Bader electrons overstates what the hole draws from the slab, most of all where its atom is bonded to the surface. A bond here is a distance within about 0.4 Å of the sum of two covalent radii. For H that is 0.3 Å, so a line's fragment may be named without an H that bridges to the surface.", "scale": "The calculation gives only differences, so each functional is made to match one measured line of each element, which no shift depends on: Si 2p3/2 at 107.1 eV in SiH4 gas (our estimate from the 107.3 eV that Ozaki et al., 2016 give for Si 2p, which we take for the doublet's centre); N 1s at 405.52 eV in NH3 gas (as given by Jana and Herbert, 2023); C 1s at 290.84 eV in CH4 gas (as given by Wang and Chong, 2025); O 1s at 539.9 eV in H2O gas (as given by Ozaki et al., 2016).", "known_errors": "Our lab check was on OH, water and small molecules on oxides, half of them on TiO₂. r²SCAN missed 14 measured shifts between two lines of one element in one sample by 0.30 eV on average, or 11% of their mean size (HSE06 by 0.31 eV and PBEsol by 0.29 eV), and by 1.1 at most, and had the right sign in 14 of the 14 of 0.2 eV or more. It missed 4 distances between lines of unlike elements by 0.34 eV on average, or 0.16% (HSE06 by 0.26 eV and PBEsol by 0.53 eV), and by 0.5 at most. That met our own marks. It had no case like this one, with such a species on this sort of substrate, so these values' errors may be larger. On the molecules by which we chose the PAW files, r²SCAN's shifts differed on average from those of all-electron PySCF, whose whole core relaxes, by 0.18 eV for Si (7%; 6 molecules; 0.11 eV in the final-state part alone), 0.04 eV for N (1%; 8 molecules; 0.02 eV in the final-state part alone), 0.05 eV for C (1%; 10 molecules; 0.03 eV in the final-state part alone) and 0.03 eV for O (2%; 8 molecules; 0.05 eV in the final-state part alone). In tests on a few insulators and semiconductors, a line moved by 0.03 eV on average and 0.16 at most with the holes twice as far apart, at the same coverage (21 holes, in PBEsol); by 0.03 eV on average and 0.10 at most with a thicker slab (9 holes, in PBEsol); by 0.01 eV on average and 0.08 at most with a finer k-mesh (15 holes, in PBEsol); by 0.03 eV on average and 0.13 at most with a cutoff of 600 eV and exact projectors (9 holes, in r²SCAN). Between our thin slabs of one compound, the distance of the substrate's own lines from each other varies by up to about 0.4 eV (0.7 in SrTiO₃). No shift of a surface species from a free molecule was checked against measurements, and such a one also has the error of the face's vacuum level. The lines are for this coverage, and include the field of the species in the other cells. In three PBEsol tests outside metals, a quarter of the coverage moved a line by 0.14 to 0.37 eV, or 14 to 27% of the species' change to the vacuum level. A line also depends on its structure: bonds 0.02 Å shorter moved one molecule's Hf 4f by 0.22 eV.", "doubts_on_the_structure": ["Each line's atom is described by its bonds in the structure that was used."], "substrate": {"about": "Its own lines are of a hole on one atom near the clean slab's middle, which is only 4 Å under its outermost atoms, moved by their initial-state shifts to the mean of that element's atoms there.", "binding_energy_eV": {"Si 2p3/2": {"r²SCAN": 108.64, "HSE06": 108.69, "PBEsol": 108.4}, "O 1s": {"r²SCAN": 537.97, "HSE06": 537.95, "PBEsol": 537.94}}, "electronic_permittivity_in_the_slab's_middle_in_r²SCAN": 2.2, "change_of_the_vacuum_level_from_the_clean_face's_in_r²SCAN_eV": -0.42}, "lines": [{"line": "Si 2p3/2", "atom": "Si1", "which_is": "Si in C2H6NSi, bonded to H, N and C, and to O of the surface", "atoms_like_it_with_itself": 1, "bond_lengths_ang": {"H": [1.47], "N": [1.72], "C": [1.82], "surface O": [1.6]}, "height_over_the_clean_face's_outermost_heavy_atom_ang": 1.4, "binding_energy_eV": {"r²SCAN": 107.54, "HSE06": 107.6, "PBEsol": 107.45}, "shifts": [{"from": "the substrate's own line", "eV": {"r²SCAN": -1.1, "HSE06": -1.09, "PBEsol": -0.96}, "initial-state_part_in_r²SCAN_eV": -0.86, "final-state_part_in_r²SCAN_eV": -0.24}, {"from": "free SiH(NMe2)3's Si bonded to H and 3 N", "eV": {"r²SCAN": 1.38, "HSE06": 1.4, "PBEsol": 1.36}, "initial-state_part_in_r²SCAN_eV": 1.78, "final-state_part_in_r²SCAN_eV": -0.4}], "in_r²SCAN": {"bader_charge_without_and_with_the_hole_e": [2.86, 2.47], "species'_gain_of_bader_electrons_with_the_hole": 0.25, "correction_for_the_hole's_images_already_included_eV": 2.22}}, {"line": "N 1s", "atom": "N2", "which_is": "N in C2H6NSi, bonded to 2 C and Si", "atoms_like_it_with_itself": 1, "bond_lengths_ang": {"C": [1.46, 1.53], "Si": [1.72]}, "hydrogen_bonds": ["accepted from O, 1.57 Å from the H"], "height_over_the_clean_face's_outermost_heavy_atom_ang": 1.4, "binding_energy_eV": {"r²SCAN": 404.43, "HSE06": 404.48, "PBEsol": 404.61}, "shifts": [{"from": "free SiH(NMe2)3's N bonded to 2 C and Si", "eV": {"r²SCAN": 0.68, "HSE06": 0.69, "PBEsol": 0.7}, "initial-state_part_in_r²SCAN_eV": 1.42, "final-state_part_in_r²SCAN_eV": -0.74}], "in_r²SCAN": {"bader_charge_without_and_with_the_hole_e": [-1.43, -1.25], "species'_gain_of_bader_electrons_with_the_hole": 0.15, "correction_for_the_hole's_images_already_included_eV": 2.23}}, {"line": "C 1s", "atom": "C3", "which_is": "C in C2H6NSi, bonded to 3 H and N", "atoms_like_it_with_itself": 1, "bond_lengths_ang": {"H": [1.09, 1.09, 1.1], "N": [1.46]}, "height_over_the_clean_face's_outermost_heavy_atom_ang": 1.8, "binding_energy_eV": {"r²SCAN": 291.39, "HSE06": 291.41, "PBEsol": 291.35}, "shifts": [{"from": "free SiH(NMe2)3's C bonded to 3 H and N", "eV": {"r²SCAN": 0.26, "HSE06": 0.27, "PBEsol": 0.24}, "initial-state_part_in_r²SCAN_eV": 0.8, "final-state_part_in_r²SCAN_eV": -0.54}], "in_r²SCAN": {"bader_charge_without_and_with_the_hole_e": [0.41, -0.73], "species'_gain_of_bader_electrons_with_the_hole": 0.09, "correction_for_the_hole's_images_already_included_eV": 2.26}}, {"line": "C 1s", "atom": "C4", "which_is": "C in C2H6NSi, bonded to 2 H, N and Si", "atoms_like_it_with_itself": 1, "bond_lengths_ang": {"H": [1.09, 1.09], "N": [1.53], "Si": [1.82]}, "height_over_the_clean_face's_outermost_heavy_atom_ang": 2.4, "binding_energy_eV": {"r²SCAN": 290.7, "HSE06": 290.75, "PBEsol": 290.76}, "shifts": [{"from": "free SiH(NMe2)3's C bonded to 3 H and N", "eV": {"r²SCAN": -0.43, "HSE06": -0.39, "PBEsol": -0.35}, "initial-state_part_in_r²SCAN_eV": 0.69, "final-state_part_in_r²SCAN_eV": -1.12}], "in_r²SCAN": {"bader_charge_without_and_with_the_hole_e": [-0.43, -1.06], "species'_gain_of_bader_electrons_with_the_hole": 0.12, "correction_for_the_hole's_images_already_included_eV": 2.28}}, {"line": "O 1s", "atom": "O5", "which_is": "surface O bonded to Si, and to Si of the species", "atoms_like_it_with_itself": 1, "bond_lengths_ang": {"Si": [1.61], "species Si": [1.6]}, "height_over_the_clean_face's_outermost_heavy_atom_ang": 0.1, "binding_energy_eV": {"r²SCAN": 538.25, "HSE06": 538.21, "PBEsol": 538.23}, "shifts": [{"from": "the substrate's own line", "eV": {"r²SCAN": 0.28, "HSE06": 0.26, "PBEsol": 0.29}, "initial-state_part_in_r²SCAN_eV": 0.27, "final-state_part_in_r²SCAN_eV": 0.01}], "in_r²SCAN": {"bader_charge_without_and_with_the_hole_e": [-1.63, -0.91], "correction_for_the_hole's_images_already_included_eV": 2.1}}], "agreement_of_the_functionals": {"shifts_whose_sign_they_agree_on": 6, "shifts_whose_sign_they_disagree_on": 0, "their_mean_span": "0.06 eV, or 9% of the shifts' mean size"}, "clean_face's_top_atoms'_binding_energies_in_r²SCAN_eV": ["O bonded to H and Si, 0.3 Å deep: 538.52", "Si bonded to 4 O, 1.4 Å deep: 108.74", "O bonded to 2 Si, 1.3 Å deep: 538.13", "Si bonded to 4 O, 1.8 Å deep: 108.64", "O bonded to 2 Si, 1.9 Å deep: 538.04", "Si bonded to 4 O, 2.3 Å deep: 108.73", "O bonded to 2 Si, 2.9 Å deep: 537.98", "Si bonded to 4 O, 2.9 Å deep: 108.63"], "structure": {"about": "In Å, with z along the outward normal. The atoms with lines are numbered, and the rest of the species and the slab's nearest atoms follow.", "cell_ang": [[12.857, 0.0, 0.0], [-2.052, 12.692, 0.0], [0.0, 0.0, 22.0]], "atoms": ["Si1 0.00 0.00 0.00", "N2 -1.63 -0.54 0.03", "C3 -2.22 -1.81 0.44", "C4 -1.35 0.52 1.09", "O5 0.49 0.84 -1.27", "H 1.07 -0.84 0.55", "H -2.12 -2.53 -0.37", "H -3.29 -1.67 0.65", "H -1.75 -2.23 1.33", "H -1.96 1.42 0.97", "H -1.36 0.15 2.12", "H -2.56 0.16 -1.03", "Si 0.59 1.51 -2.74", "O 1.82 2.55 -2.69", "O -3.16 0.63 -1.72", "H 1.57 -2.62 -1.30", "O -0.78 2.28 -3.08", "O 0.80 0.36 -3.86", "O 0.66 -2.68 -1.61", "O -2.45 -1.52 -3.16", "H -3.26 2.86 -1.36", "O -3.61 -3.88 -2.66", "Si -2.56 -3.07 -3.59", "O -1.09 -3.69 -3.35", "O 2.97 -0.84 -3.10"]}, "run_times": ["the ground state of a slab in VASP, in PBEsol and then r²SCAN and then HSE06, with its answer to a field (121 atoms): 1,265 s on 16 vCPUs (AMD EPYC).", "a core hole of a slab in VASP, in PBEsol and then r²SCAN and then HSE06, 5 runs (121 atoms): 641 to 1,116 s each on 16 vCPUs (AMD EPYC, Intel Xeon)."]}